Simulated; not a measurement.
{"material": "amorphous SiO₂/largely crystalline HfO₂ with an oxide layer of 50% Ba and 50% Bi", "family": "dipole layers between amorphous silica and largely crystalline hafnia", "design": {"dopant": "Ba", "codopant": "Bi", "share": 50}, "added_cations_1e14_per_cm2": {"Ba": 3.63, "Bi": 3.63}, "method": "Learned potentials made this structure. NEP89 quenched the two films, and PET-MAD relaxed them, and then, with every mass set to 25 u, melted the middle of the stack at 5000 K, held it at 3200 K for 4.5 ps, cooled it to 1400 K in 9 ps and then to 100 K, and relaxed it. r²SCAN at 500 eV (PAW, Γ point, dipole correction) then relaxed it for up to 12 steps, towards 0.12 eV/Å. Atoms tagged 0 stayed where the potentials put them, and those tagged 2 moved as one body. The undoped stacks' and crystalline oxides' values were calculated beforehand in the DFT code, with the same PAW files. A threshold shift is the vacuum step of a blank, which is the same stack with a layer of HfO₂, less this stack's.", "check_against_measurements": "This method missed its check: for six elements, differences between mean shifts were 0.32 V off, where 0.25 was allowed and predicting no change gives 0.44. That supports a large change's direction, and not its size. The other quantities are unchecked. No measured shift was compared for Ba. No measured shift was compared for Bi.", "limits": "There is no silicon channel, gate metal or fixed charge, and the layer was put at the interface by hand. The potentials have no explicit long-range electrostatics. PET-MAD's energies favour large dipoles more than r²SCAN's do, so it probably exaggerates differences between layers. The slab's free faces can set its gap. The melt's height is fixed by an assumed volume for each oxide, which the added thickness mostly repeats.", "note": "This is one small glass. Its step scatters from glass to glass by 0.6 to 1.2 V, depending on the layer, so only the mean of many is a prediction. A state's shares are as the DFT code divides it among the atoms, and another division would give other shares.", "zero_of_the_shifts": "The blank only adds HfO₂ to HfO₂, which should shift nothing, yet its vacuum step lies 0.26 ± 0.05 V from that of the stack with no layer, for an unknown cause. So the zero of these shifts is unsure by about that much, and those from the blank were mostly more negative than the measured ones.", "threshold_shift_of_all_cells_V": {"mean": -1.156, "standard_error": 0.077, "cells": 127, "mean_from_the_stack_with_no_layer": -0.893}, "r2SCAN": {"vacuum_step_hafnia_less_silica_eV": -0.024, "slab_gap_eV": 3.094, "highest_filled_state_shares": {"O": 0.79, "Si": 0.01, "Hf": 0.02, "Bi": 0.17, "Ba": 0.01}, "lowest_empty_state_shares": {"O": 0.46, "Si": 0.04, "Hf": 0.0, "Bi": 0.49, "Ba": 0.01}, "threshold_shift_V": -1.271, "largest_force_left_eV_per_angstrom": 0.093, "dopants": {"Ba": {"effective_coordination_number": 5.24, "oxygen_bond_angstrom": 2.673, "share_of_its_oxygens_on_Si": 0.48, "share_of_its_oxygens_on_Hf": 0.57}, "Bi": {"effective_coordination_number": 3.75, "oxygen_bond_angstrom": 2.179, "share_of_its_oxygens_on_Si": 0.46, "share_of_its_oxygens_on_Hf": 0.46}}, "Si_O_Si_bridges": 43, "oxygens_on_one_Si": 10, "O_O_bonds": 0}, "structure_from_the_learned_potentials": {"cell_angstrom": [10.5, 10.5, 30.0], "elements": "O O Si O O O O Si O O O Si O O O Si O Si Si O O O O O O O Si O Si Si O O O Si O O Si O Si O Si O O O O Si O O Si O Si O O O O Si O O Si O O Si Si O O Si Si O Si Si O O O O Hf O O O O O O O O O Hf Hf O Hf Hf O O Hf O Hf O O O Hf O Hf Hf O O O O O O Hf Hf O O O Hf Hf O O Hf O Hf O O Hf O O O Hf O O O O Hf Hf O Hf O O O Hf O O O O Hf Hf Bi O Ba O Ba Ba O O Bi O Bi Bi O O O O Ba O", "tags": "100010011000011001001011001001101010111110011001111100111000010011110011221211122212221211122112112121212221221112121211222212211112221121112121111111111111111111", "positions_angstrom": [[6.433, 9.131, 10.094], [10.329, 9.98, 5.652], [3.38, 1.358, 6.355], [6.757, 5.049, 8.548], [0.65, 9.356, 10.252], [6.169, 8.656, 5.851], [4.841, 9.188, 8.034], [3.431, 8.65, 11.623], [6.2, 3.909, 11.282], [3.032, 5.545, 5.426], [8.821, 7.913, 5.727], [7.364, 7.682, 6.395], [7.902, 3.769, 6.58], [8.263, 7.438, 10.611], [3.348, 1.906, 10.654], [0.332, 0.782, 6.47], [10.494, 8.426, 7.76], [4.254, 2.046, 9.33], [10.331, 9.633, 8.849], [9.469, 2.91, 8.576], [10.356, 5.332, 13.014], [4.723, 3.605, 9.176], [5.188, 6.063, 10.342], [5.445, 0.941, 9.492], [10.488, 4.592, 6.871], [1.016, 7.548, 5.461], [10.193, 3.571, 9.857], [3.54, 8.05, 6.089], [9.413, 3.357, 7.015], [4.629, 6.612, 11.756], [1.122, 6.844, 14.844], [0.295, 0.471, 8.073], [0.586, 2.517, 10.688], [10.304, 8.426, 6.13], [3.058, 7.024, 11.473], [1.853, 0.997, 6.034], [0.662, 9.353, 11.877], [4.917, 8.184, 12.294], [5.358, 3.154, 15.805], [5.201, 5.667, 12.935], [9.209, 4.299, 12.505], [9.912, 2.078, 6.148], [6.963, 6.157, 6.091], [9.148, 4.271, 10.88], [0.802, 4.692, 9.353], [3.625, 4.202, 6.192], [1.872, 6.428, 7.592], [2.233, 9.414, 12.376], [7.784, 8.408, 9.465], [3.821, 9.502, 10.335], [5.808, 4.634, 9.825], [7.782, 4.798, 13.115], [3.558, 1.579, 7.962], [3.666, 2.724, 5.503], [5.8, 3.457, 14.137], [5.147, 9.845, 9.456], [6.361, 3.936, 16.858], [4.324, 0.111, 5.888], [2.386, 6.914, 6.108], [5.187, 4.408, 6.56], [7.48, 7.823, 7.994], [0.048, 1.535, 13.305], [4.714, 9.126, 6.432], [2.556, 3.998, 7.416], [10.306, 0.141, 12.441], [10.422, 6.83, 13.788], [6.228, 4.36, 12.883], [5.731, 1.566, 15.981], [6.7, 4.818, 6.937], [1.29, 4.928, 7.828], [10.35, 1.158, 14.864], [8.775, 9.711, 9.271], [6.428, 5.786, 24.509], [1.177, 8.54, 22.749], [2.962, 3.416, 19.395], [1.169, 5.812, 22.557], [8.241, 4.796, 18.839], [9.996, 3.008, 17.063], [4.533, 4.837, 18.913], [4.681, 8.542, 22.737], [4.68, 0.566, 22.552], [6.428, 0.536, 24.505], [8.161, 7.499, 18.765], [2.925, 5.787, 24.503], [9.93, 9.66, 23.046], [8.176, 1.822, 24.142], [2.892, 4.676, 20.951], [8.176, 7.071, 24.139], [1.183, 0.845, 20.456], [1.335, 4.757, 18.804], [1.315, 2.269, 18.92], [4.677, 1.824, 24.136], [4.676, 3.29, 22.746], [4.687, 0.873, 20.439], [6.424, 4.671, 20.798], [9.927, 8.224, 24.574], [2.892, 7.182, 20.657], [8.146, 0.886, 20.451], [6.425, 8.227, 24.561], [4.689, 6.157, 20.427], [4.677, 7.076, 24.13], [8.078, 2.267, 18.834], [6.425, 2.977, 24.57], [6.403, 1.995, 20.642], [1.173, 3.287, 22.746], [9.924, 5.782, 24.509], [8.183, 8.536, 22.749], [9.954, 8.739, 19.151], [9.922, 4.406, 23.039], [9.924, 2.975, 24.567], [6.468, 7.204, 20.608], [9.972, 4.67, 20.823], [8.201, 6.092, 20.404], [2.924, 4.408, 23.039], [9.916, 1.952, 20.547], [2.931, 8.226, 24.56], [2.847, 8.662, 19.21], [9.931, 0.534, 24.518], [9.942, 3.382, 19.057], [1.16, 7.441, 18.832], [2.925, 2.976, 24.566], [2.93, 9.659, 23.035], [8.183, 0.561, 22.561], [4.678, 5.811, 22.554], [9.919, 9.942, 20.903], [1.176, 1.823, 24.138], [2.932, 0.535, 24.503], [2.96, 1.96, 20.814], [4.664, 7.582, 18.886], [6.349, 9.935, 20.81], [6.38, 3.491, 19.085], [6.427, 4.408, 23.04], [8.174, 3.283, 22.746], [1.174, 7.073, 24.138], [8.191, 10.045, 18.965], [2.077, 0.692, 16.554], [8.175, 5.811, 22.557], [1.138, 6.063, 20.398], [4.541, 10.143, 18.771], [2.992, 9.92, 20.884], [1.173, 0.564, 22.557], [1.187, 9.96, 19.04], [6.434, 9.659, 23.035], [6.46, 8.699, 19.099], [1.156, 9.321, 15.861], [2.825, 8.579, 17.032], [7.716, 8.513, 12.682], [8.97, 7.144, 14.406], [7.969, 6.13, 16.576], [8.286, 0.816, 16.638], [9.996, 9.105, 17.086], [9.504, 2.766, 12.998], [2.244, 3.301, 11.658], [6.364, 9.087, 17.033], [1.302, 2.511, 16.019], [4.588, 10.226, 16.607], [3.822, 3.615, 15.983], [1.592, 2.058, 13.199], [4.645, 2.321, 18.89], [0.048, 8.021, 12.574], [2.784, 5.964, 16.74], [9.906, 7.214, 20.614]]}, "structure_after_r2SCAN": {"cell_angstrom": [10.5, 10.5, 30.0], "elements": "O O Si O O O O Si O O O Si O O O Si O Si Si O O O O O O O Si O Si Si O O O Si O O Si O Si O Si O O O O Si O O Si O Si O O O O Si O O Si O O Si Si O O Si Si O Si Si O O O O Hf O O O O O O O O O Hf Hf O Hf Hf O O Hf O Hf O O O Hf O Hf Hf O O O O O O Hf Hf O O O Hf Hf O O Hf O Hf O O Hf O O O Hf O O O O Hf Hf O Hf O O O Hf O O O O Hf Hf Bi O Ba O Ba Ba O O Bi O Bi Bi O O O O Ba O", "tags": "100010011000011001001011001001101010111110011001111100111000010011110011221211122212221211122112112121212221221112121211222212211112221121112121111111111111111111", "positions_angstrom": [[6.442, 9.141, 10.084], [10.329, 9.98, 5.652], [3.38, 1.358, 6.355], [6.757, 5.049, 8.548], [0.74, 9.364, 10.174], [6.169, 8.656, 5.851], [4.841, 9.188, 8.034], [3.464, 8.644, 11.606], [6.233, 3.892, 11.211], [3.032, 5.545, 5.426], [8.821, 7.913, 5.727], [7.364, 7.682, 6.395], [7.902, 3.769, 6.58], [8.201, 7.4, 10.632], [3.348, 1.907, 10.648], [0.332, 0.782, 6.47], [10.494, 8.426, 7.76], [4.256, 2.048, 9.334], [10.331, 9.633, 8.849], [9.469, 2.91, 8.576], [10.382, 5.168, 12.879], [4.723, 3.605, 9.176], [5.205, 6.069, 10.314], [5.459, 0.952, 9.477], [10.488, 4.592, 6.871], [1.016, 7.548, 5.461], [10.195, 3.573, 9.846], [3.54, 8.05, 6.089], [9.413, 3.357, 7.015], [4.685, 6.628, 11.736], [1.198, 6.73, 14.542], [0.295, 0.471, 8.073], [0.605, 2.534, 10.663], [10.304, 8.426, 6.13], [3.11, 7.021, 11.442], [1.853, 0.997, 6.034], [0.712, 9.296, 11.789], [4.947, 8.196, 12.293], [5.268, 2.988, 15.55], [5.283, 5.672, 12.89], [9.188, 4.162, 12.446], [9.912, 2.078, 6.148], [6.963, 6.157, 6.091], [9.077, 4.204, 10.828], [0.788, 4.708, 9.345], [3.625, 4.202, 6.192], [1.872, 6.428, 7.592], [2.26, 9.401, 12.349], [7.777, 8.381, 9.483], [3.846, 9.52, 10.332], [5.807, 4.639, 9.802], [7.785, 4.631, 13.141], [3.558, 1.579, 7.962], [3.666, 2.724, 5.503], [5.634, 3.322, 13.896], [5.164, 9.857, 9.45], [6.347, 3.749, 16.513], [4.324, 0.111, 5.888], [2.386, 6.914, 6.108], [5.187, 4.408, 6.56], [7.48, 7.823, 7.994], [0.05, 1.436, 13.253], [4.714, 9.126, 6.432], [2.556, 3.998, 7.416], [10.315, 0.043, 12.369], [10.476, 6.724, 13.53], [6.225, 4.305, 12.799], [5.618, 1.404, 15.634], [6.7, 4.818, 6.937], [1.29, 4.928, 7.828], [10.332, 1.034, 14.785], [8.791, 9.676, 9.308], [6.413, 5.764, 24.052], [1.163, 8.518, 22.292], [2.978, 3.39, 18.942], [1.155, 5.79, 22.1], [8.184, 4.7, 18.503], [9.859, 3.335, 16.632], [4.532, 4.777, 18.485], [4.667, 8.52, 22.28], [4.666, 0.545, 22.095], [6.414, 0.514, 24.048], [8.17, 7.404, 18.284], [2.911, 5.765, 24.046], [9.916, 9.638, 22.589], [8.162, 1.801, 23.685], [2.894, 4.645, 20.494], [8.162, 7.05, 23.682], [1.177, 0.775, 19.99], [1.326, 4.686, 18.401], [1.329, 2.182, 18.254], [4.663, 1.803, 23.678], [4.662, 3.268, 22.289], [4.673, 0.798, 19.963], [6.381, 4.654, 20.387], [9.913, 8.203, 24.117], [2.886, 7.152, 20.205], [8.149, 0.825, 20.012], [6.411, 8.205, 24.104], [4.688, 6.123, 19.988], [4.663, 7.055, 23.673], [8.08, 2.194, 18.426], [6.411, 2.955, 24.113], [6.395, 1.943, 20.229], [1.159, 3.266, 22.289], [9.91, 5.761, 24.052], [8.169, 8.515, 22.292], [9.937, 8.674, 18.695], [9.908, 4.385, 22.582], [9.91, 2.953, 24.11], [6.461, 7.184, 20.159], [9.965, 4.646, 20.376], [8.18, 6.084, 19.982], [2.91, 4.386, 22.582], [9.964, 1.905, 20.052], [2.916, 8.204, 24.103], [2.848, 8.615, 18.761], [9.916, 0.512, 24.061], [9.892, 3.393, 18.642], [1.144, 7.376, 18.379], [2.91, 2.954, 24.109], [2.916, 9.637, 22.578], [8.169, 0.539, 22.104], [4.664, 5.79, 22.096], [9.914, 9.91, 20.44], [1.161, 1.801, 23.681], [2.918, 0.513, 24.046], [2.9, 1.924, 20.305], [4.661, 7.517, 18.422], [6.321, 9.896, 20.315], [6.37, 3.418, 18.73], [6.413, 4.386, 22.583], [8.159, 3.261, 22.289], [1.16, 7.052, 23.681], [8.184, 9.973, 18.535], [2.27, 0.539, 16.072], [8.16, 5.789, 22.1], [1.132, 6.032, 19.966], [4.491, 10.085, 18.252], [2.987, 9.893, 20.419], [1.158, 0.543, 22.1], [1.182, 9.902, 18.576], [6.42, 9.638, 22.578], [6.483, 8.619, 18.6], [1.141, 9.277, 15.466], [2.805, 8.48, 16.61], [7.778, 8.632, 12.71], [9.028, 7.069, 14.126], [8.3, 5.578, 16.136], [8.178, 0.772, 16.292], [9.975, 9.109, 16.665], [9.467, 2.62, 12.901], [2.246, 3.289, 11.684], [6.4, 9.069, 16.576], [1.391, 2.431, 15.992], [4.536, 10.023, 16.066], [3.743, 3.461, 15.789], [1.584, 1.98, 13.138], [4.652, 2.257, 18.468], [0.126, 7.895, 12.325], [2.821, 5.929, 16.408], [9.896, 7.185, 20.182]]}, "run_times": ["melt and quench of 2 cells with the learned potential PET-MAD, 64 runs (162 atoms): 2,281 to 5,493 s each on 4 vCPUs (AMD EPYC, Intel Xeon).", "r²SCAN relaxation, 128 runs (162 atoms): 98 to 1,058 s each on 16 vCPUs (AMD EPYC, Intel Xeon).", "HSE06 single point, 4 runs (162 atoms): 398 to 1,083 s each on 16 vCPUs (AMD EPYC, Intel Xeon)."]}